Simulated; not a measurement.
{"formula": "KNa2BN2", "space_group": "I4/mmm", "property": "large polarons", "method": {"name": "r²SCAN, by Fröhlich's model and Feynman's solution of it, from the band masses, the Born charges and the vibrations at Γ", "program": "dft", "known_error": "In our tests on six simple semiconductors and halides, the electrons' coupling lay within 20% of the value that follows from measurements in five (listed by Devreese, arXiv:cond-mat/0004497) and was half of it in CuCl (whose measured phonon we took from memory), and holes, edges of d or f bands and compounds of Pb, Bi or Po weren't tested."}, "notes": ["Masses are in electron masses, at the polar phonons' energy from each band edge, and α is the Fröhlich coupling. The model leaves out short-range forces, which can trap a carrier whatever its α.", "Here k is in the reciprocal vectors of the cell that is given.", "The remaining notes are on the crystal's structure and ground state.", "The gap in r²SCAN is typically 20 to 30% too narrow, by our tests."], "caution": "Some of these results are doubtful; see the notes after them.", "structure": {"cell": {"a": 4.206, "c": 10.272}, "sites": [["K", "2a", 0, 0, 0], ["Na", "4d", 0, 0.5, 0.25], ["B", "2b", 0, 0, 0.5], ["N", "4e", 0, 0, 0.3691]], "relaxed_in": "r²SCAN", "starting_structure": "a calculated one from the Materials Project"}, "values": {"electron_frohlich_coupling": 2.87, "electron_polaron_binding_meV": 113, "electron_polaron_mass_m_e": 0.8, "hole_frohlich_coupling": 7.19, "hole_polaron_binding_meV": null, "hole_polaron_mass_m_e": null, "mean_longitudinal_polar_phonon_meV": 38}, "ground_state": {"method": "r²SCAN", "program": "dft", "energy_above_hull_meV_per_atom": 0, "magnetic_order": "none"}, "notes_on_the_results": {"notes": ["ε∞ is 3.01 and ε₀ is 8.92, and 1/ε∞ − 1/ε₀, as a mean over directions, is 0.216. The longitudinal polar modes that screen most lie between 16 and 45 meV.", "Electrons, at Γ: the conductivity mass is 0.44, and α uses ⟨√m⟩² = 0.44. Summed over the polar modes, α is 2.87, and with a mean phonon of 38 meV the length √(ħ/2mω) is 15.1 Å. The polaron is bound by 113 meV, and its mass is 0.80.", "Holes, at a point near k = (0.28, 0, 1): the conductivity mass is 2.3, and α uses ⟨√m⟩² = 2.8. Summed over the polar modes, α is 7.19, and with a mean phonon of 38 meV the length √(ħ/2mω) is 6.0 Å. The polaron is bound by 318 meV, and its mass is 100. With the band's anisotropy, the coupling is taken to add to the polaron's mass as α = 8.47 would in a round band. By direction and band, the masses run from about 1.3 to 13 or more, so one mass stands for them only roughly. The polaron's binding and mass count as no value, since so strongly coupled a carrier may well trap itself and hop, which a large polaron's model doesn't describe."]}, "run_times": {"this_property": ["r²SCAN DFPT Γ-point phonons, permittivity and Born charges with their ground state (6 atoms, 200 k-points, further k-points of its own for the field's response): 14 s on 16 vCPUs (AMD EPYC).", "r²SCAN single point with band energies, 3 runs (6 atoms, 128 k-points): from 5 s (bands at 1 k-point) to 7 s (bands at 99 k-points) on 4 vCPUs (AMD EPYC), summing to 18 s.", "Together these used 4.9 vCPU-minutes."]}}